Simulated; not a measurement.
{"series": "CH3NCO*, on the clean faces of conductors", "what_changes": "the face", "about": "These values are gathered from the members' own records, and the series may have further members that aren't given here. A pair of members is compared in the methods that have both. The methods disagree on it if two put it in opposite orders, each by more than any stated margin, and it's otherwise too close to tell if one is within that margin. Signs are counted likewise. A percentage is null where the mean size is within the margin. Agreement between methods doesn't show that they're right.", "quantities": [{"quantity": "the energy of CH3NCO(g) → CH3NCO*, in eV", "methods_and_checks": ["Plane-wave PAW DFT. rev-vdW-DF2 made the structures and vibrations, from starts that learned potentials proposed, and r²SCAN+rVV10, optB88-vdW and RPBE are single points on those structures. optB88-vdW is close kin to rev-vdW-DF2, so their agreement shows little, and RPBE has no dispersion, so it binds large fragments too weakly. A star marks what is adsorbed. Each fragment is alone in its cell on a clean face, where a film that grows is crowded and rough. Energies are electronic, with no zero-point energy unless they say so. Against 9 binding energies of H, O and small molecules on Ru, Rh and Ir, derived from measurements, the mean absolute error was 0.33 eV (29% of the mean size) in rev-vdW-DF2, 0.49 (43%) in r²SCAN+rVV10, 0.33 (29%) in optB88-vdW and 0.29 (25%) in RPBE. In rev-vdW-DF2, all of them were too strong. RPBE's error is mostly that of NH₃ and two alkanes, which it binds too weakly or not at all. In rev-vdW-DF2, 7 differences between them of over 0.2 eV (0.61 on average) were 25% off, and 100% had the right sign. So rev-vdW-DF2 missed our pass mark (0.2 eV and 25%, with differences under 50% off and 85% right in sign). Trends between faces are barely tested. No measured case had a halogen, a precursor or a large ligand, or was on Mo or a compound."], "members": [{"member": "Cu(111)", "rev-vdW-DF2": -0.41, "r²SCAN+rVV10": -0.7, "optB88-vdW": -0.42, "RPBE": 0.54}, {"member": "Ru(10-11)", "rev-vdW-DF2": -2.19, "r²SCAN+rVV10": -2.43, "optB88-vdW": -2.14, "RPBE": -1.04}], "agreement": {"margin": 0.05, "all methods but RPBE": {"on_each_member's_sign": {"agree": 2, "disagree": 0}, "on_each_pair's_order": {"agree": 1, "disagree": 0}}, "all methods": {"on_each_member's_sign": {"agree": 1, "disagree": 1}, "on_each_pair's_order": {"agree": 1, "disagree": 0}}, "r²SCAN+rVV10 against rev-vdW-DF2": {"on_each_member's_sign": {"agree": 2, "disagree": 0}, "on_each_pair's_order": {"agree": 1, "disagree": 0}, "mean_difference": -0.265, "mean_absolute_difference_as_percent_of_the_mean_size": 20.4, "mean_absolute_difference_in_changes_between_members_as_percent_of_their_mean_size": 2.8}, "optB88-vdW against rev-vdW-DF2": {"on_each_member's_sign": {"agree": 2, "disagree": 0}, "on_each_pair's_order": {"agree": 1, "disagree": 0}, "mean_difference": 0.02, "mean_absolute_difference_as_percent_of_the_mean_size": 2.3, "mean_absolute_difference_in_changes_between_members_as_percent_of_their_mean_size": 3.4}, "RPBE against rev-vdW-DF2": {"on_each_member's_sign": {"agree": 1, "disagree": 1}, "on_each_pair's_order": {"agree": 1, "disagree": 0}, "mean_difference": 1.05, "mean_absolute_difference_as_percent_of_the_mean_size": 80.8, "mean_absolute_difference_in_changes_between_members_as_percent_of_their_mean_size": 11.2}}}]}